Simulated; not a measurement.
{"material": "amorphous SiO₂/largely crystalline HfO₂ with an oxide layer of 75% Y and 25% Eu", "family": "dipole layers between amorphous silica and largely crystalline hafnia", "design": {"dopant": "Y", "codopant": "Eu", "share": 25}, "added_cations_1e14_per_cm2": {"Eu": 1.81, "Y": 5.44}, "method": "Learned potentials made this structure. NEP89 quenched the two films, and PET-MAD relaxed them, and then, with every mass set to 25 u, melted the middle of the stack at 5000 K, held it at 3200 K for 4.5 ps, cooled it to 1400 K in 9 ps and then to 100 K, and relaxed it. r²SCAN in VASP at 420 eV (PAW, Γ point, dipole correction) then relaxed it for up to 12 steps, towards 0.12 eV/Å. Atoms tagged 0 stayed where the potentials put them, and those tagged 2 moved as one body. A threshold shift is the vacuum step of a blank, which is the same stack with a layer of HfO₂, less this stack's. The learned potential is poor for open 4f shells, so it melted Y in place of Eu, and only the DFT relaxation tells the two apart. There Eu is trivalent, with its 4f electrons held in the core, so their levels are left out of the gap. Our DFT code has no PAW file of Eu, Gd or Yb with 4f in the core, so VASP calculated these cells. The undoped ones are our DFT code's.", "check_against_measurements": {"summary": "This method missed its check against measured shifts twice. At first, against the stack with no layer, only three of La, Al, Y, Mg and Sc had the right sign, where four were asked. The blank was brought in after that, and Ti, Ta, Sr and three lanthanides were tried, the last with Y standing in for them in the melt. Differences between layers were then 0.32 V off (root mean square), where 0.25 was allowed and predicting no change gives 0.44. Against the blank, ten of the 11 shifts were too negative, and two of the three measured as positive weren't reproduced. The most negative shift was about twice the largest reported for it, and for the four new elements with negative measured shifts, differences were no better than predicting none. So the check supports a large change's direction, and not its size. Most measured doses are unknown, and two values are inferred from abstracts. The other elements, and the gap, thickness and energy, are unchecked.", "properties": {"threshold shift": {"bar": "missed, with differences between layers 0.32 V off, where 0.25 was allowed and predicting no change gives 0.44, and two of three measured positive shifts not reproduced", "least_change_taken_as_resolved": "0.75 V"}}}, "limits": "There is no silicon channel, gate metal or fixed charge, and the layer was put at the interface by hand. The potentials have no explicit long-range electrostatics. PET-MAD's energies favour large dipoles more than r²SCAN's do, so it probably exaggerates differences between layers. The slab's free faces can set its gap. The melt's height is fixed by an assumed volume for each oxide, which the added thickness mostly repeats.", "zero_of_the_shifts": "The blank only adds HfO₂ to HfO₂, which should shift nothing, yet its vacuum step lies 0.26 ± 0.05 V from that of the stack with no layer, for an unknown cause. So the zero of these shifts is unsure by about that much, and those from the blank were mostly more negative than the measured ones.", "cells": 128, "threshold_shift_V": {"mean": -0.601, "standard_error": 0.073}, "added_thickness_angstrom": {"mean": 2.602, "standard_error": 0.022}, "slab_gap_r2SCAN_plus_HSE06_opening_eV": {"mean": 5.023, "standard_error": 0.055}, "energy_per_cation_from_crystalline_oxide_eV": {"mean": -0.072, "standard_error": 0.029}, "single_cells_shifts_V": [0.38, -0.39, -0.23, -1.3, -0.99, -0.14, 0.08, -1.06, -0.61, -2.38, -0.08, -0.09, -0.6, -2.84, 1.02, -1.71, -0.71, -1.04, -0.44, -1.22, -0.98, -0.52, -1.21, 0.01, -0.28, -0.08, -2.13, -1.43, 0.56, -1.64, -0.12, -1.06, -0.72, -0.74, -0.46, -1.12, -1.2, -1.43, -1.68, -1.83, -2.28, -0.74, -0.28, -0.37, -0.3, -0.7, -0.41, -0.06, 0.02, 1.04, -0.61, -0.04, -0.66, -0.86, -1.61, 0.4, -1.79, -1.72, -0.55, -0.53, -0.6, -0.92, -1.09, 0.22, -0.44, 0.88, 0.19, -0.95, -0.44, -0.24, -0.52, 1.43, 0.85, 0.33, -0.16, -1.59, 0.57, -1.06, -2.7, -0.47, -2.35, -0.4, -0.86, 0.08, -0.03, -2.02, -0.67, -0.26, -0.49, -0.42, 0.19, -0.27, -0.1, -0.01, -0.01, -1.19, -1.32, 0.15, -1.9, -1.94, -1.12, 0.06, 0.27, -1.19, 0.39, -1.79, 0.17, -0.04, -1.26, -0.77, -0.06, -1.23, -1.32, 0.09, 0.28, 0.05, -0.33, -1.15, -0.22, -0.98, -1.72, 0.35, -0.31, -0.56, 1.65, -0.6, -0.46, -0.1], "report": "Means over 128 cells, each ± its standard error. Learned potentials melted, quenched and relaxed them, and r²SCAN relaxed their middles further.\nThreshold shift from the blank: −0.60 ± 0.07 V. Single cells scatter by 0.82 V, with quartiles of −1.13, −0.51 and −0.05 V.\nThat is a dipole of −0.22 ± 0.03 D for each added cation, counted positive where the hafnia's side is positive.\nFrom the stack with no layer, the shift would be −0.34 ± 0.07 V. The check against measurements didn't settle which zero is better.\nFormal ionic charges on the same atoms, with no electronic screening, would give −1.00 ± 0.32 V from the blank.\nNo measured shift was compared for Eu.\nMeasured with Y alone, in other stacks: −0.14 V for 0.1 nm of its oxide, and −0.22 V for 0.7 nm (Zheng et al., IEEE Transactions on Electron Devices, 2022).\nEu: effective coordination number 5.3, with Eu–O bonds of 2.31 Å. Of its oxygens, 46% also bind Si and 56% Hf. Its depths have a standard deviation of 1.9 Å.\nY: effective coordination number 5.2, with Y–O bonds of 2.26 Å. Of its oxygens, 45% also bind Si and 58% Hf. Its depths have a standard deviation of 2.0 Å.\nAgainst the stack with no layer, Si–O–Si bridges change by −2.7 ± 0.2 a cell, and oxygens on just one Si by +5.5 ± 0.4. Against the blank, whose HfO₂ itself opens about two bridges, they change by −0.7 ± 0.2 and +1.4 ± 0.4.\nThickness added to the stack with no layer: +2.60 ± 0.02 Å. The melt was held 2.74 Å taller, by an assumed 37.8 Å³ for each added cation with its oxygen, so this thickness mostly repeats an input.\nGap of the whole slab: 5.02 ± 0.06 eV, against 5.09 in the blank. It is r²SCAN's mean of 3.93 eV, plus the 1.09 eV that HSE06 adds in 4 of the cells.\nIn r²SCAN the highest filled state lies 92% on O, with 28% in the two unmelted outer layers. In r²SCAN the lowest empty state lies 56% on Hf, 23% on O, 10% on Y, 6% on Si, with 57% in the two unmelted outer layers. A state's shares are of its weight inside VASP's PAW spheres, and another division would give other shares.\nEnergy to take in a cation from Eu₂O₃ (space group 206, relaxed in r²SCAN in VASP) and Y₂O₃ (space group 206, relaxed in r²SCAN in VASP): −0.07 ± 0.03 eV. It includes what the fast quench leaves in the glass.\nThe learned potential is poor for open 4f shells, so it melted Y in place of Eu, and only the DFT relaxation tells the two apart. The undoped ones are our DFT code's.\nr²SCAN's root mean square force on the melted atoms was 0.30 eV/Å before it relaxed them. The largest force left in a cell has a median of 0.12 eV/Å, and is at most 1.61.", "run_times": ["melt and quench of 2 cells with the learned potential PET-MAD, 64 runs (164 atoms): 2,312 to 5,777 s each on 4 vCPUs (AMD EPYC, Intel Xeon).", "r²SCAN relaxation in VASP, 128 runs (164 atoms): 1,114 to 4,416 s each on 16 vCPUs (AMD EPYC, Intel Xeon).", "HSE06 single point in VASP, 4 runs (164 atoms): 1,417 to 2,151 s each on 16 vCPUs (AMD EPYC)."]}